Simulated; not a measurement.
{"formula": "CaFe4Sb12", "space_group": "Im-3", "property": "sound speeds, the Debye temperature, and rough estimates of the thermal conductivity", "method": {"name": "Christoffel's equation for sound, starting from the crystal as relaxed in r²SCAN+rVV10", "program": "dft", "run_in": "r²SCAN+rVV10", "by_quantity": ["Debye temperature, longitudinal speed of sound, transverse speed of sound: r²SCAN+rVV10, from the elastic constants"], "in_general": "The elastic constants, from strained cells in the ground state's own method, give the speeds and the Debye temperature. Cahill's model gives the conductivity of a glass, and Slack's formula a rough one for the crystal, with no scattering calculated and the anharmonicity guessed from Poisson's ratio. In our test on 51 measured crystals, with r²SCAN's elastic constants, Slack's was typically off by a factor of 2.6, either way. The ground state's own program gives the stresses. Our own scripts fit the elastic constants to them, and apply the published formulas."}, "values": {"longitudinal_sound_speed_of_a_polycrystal_in_km/s": 4.54, "shear_sound_speed_of_a_polycrystal_in_km/s": 2.75, "Debye_mean_of_the_sound_speeds_in_km/s": 3.01, "highest_sound_speed_in_any_direction_in_km/s": 4.96, "lowest_sound_speed_in_any_direction_in_km/s": 2.45, "acoustic_impedance_of_a_polycrystal_in_MRayl": 33.9, "Debye_temperature_from_the_elastic_constants_in_K": 318, "least_lattice_thermal_conductivity_at_300_K_by_Cahill's_model_in_W/(m_K)": 0.65, "lattice_thermal_conductivity_at_300_K_by_Slack's_formula_in_W/(m_K)": null}, "structure": {"cell": {"a": 9.154}, "sites": [["Ca", "2a", 0, 0, 0], ["Fe", "8c", 0.25, 0.25, 0.25], ["Sb", "24g", 0, 0.1601, 0.3363]], "relaxed_in": "r²SCAN+rVV10", "starting_structure": "a calculated one from the Materials Project"}, "notes_on_the_results": {"notes": ["Sound, from the elastic constants by the DFT code's r²SCAN+rVV10: in a polycrystal 4.54 km/s lengthwise and 2.75 in shear, from a bulk modulus of 78.6 GPa, a shear modulus of 56.4 GPa and a density of 7.47 g/cm³. Its acoustic impedance is 33.9 MRayl.", "The three waves' speeds in km/s are 4.96, 2.45 and 2.45 along a. Over all directions they range from 2.45 to 4.96.", "Debye temperature: 318 K, from a mean speed of 3.01 km/s, which is over the single crystal's directions and weights the slowest waves most.", "Cahill's model gives 0.65 W/(m K) at 300 K for the conductivity that its lattice would have as a glass, which is roughly the least that it could have.", "In r²SCAN+rVV10 it is a metal, whose electrons carry and scatter heat, so Slack's estimate is left out."]}, "run_times": {"this_calculation": ["r²SCAN+rVV10 relaxation in a fixed cell for the elastic constants, 2 runs (34 atoms, 7×7×7 k-mesh, spin-polarised, 5 steps): 23 to 42 min each on 32 vCPUs (AMD EPYC).", "r²SCAN+rVV10 relaxation in a fixed cell for the elastic constants (34 atoms, 7×7×7 k-mesh, spin-polarised, 3 steps): 4.3 min on 16 vCPUs (AMD EPYC).", "Together these used 36 vCPU-hours."]}}